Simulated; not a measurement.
{"formula": "Sr2Ag2SbP", "space_group": "P-6m2", "property": "relaxed structure and formation energy", "method": {"name": "r²SCAN+rVV10", "program": "dft", "known_error": "On compounds with a large volume per atom in our tests, it missed measured formation enthalpies by 0.06 eV per atom and volumes by 1.7% on average. Its competing phases and elements may have used any of our builds. Put on one zero, their energies agreed within 0.13 meV per atom in nine of ten, but about one magnetic run in fifty ended in another state."}, "notes": ["A learned potential took the relaxation's first steps, and DFT finished it. No distortion of lower symmetry was looked for, except any that an order of spins or orbitals brings, so the crystal may be unstable against one.", "The values with spin–orbit coupling rest on a further run, with no atom moved. All the others leave it out.", "The hull is built from a list of measured and predicted phases of these elements, in the same method. Most of those were relaxed by a learned potential and then loosely by DFT, which in a few left the potential's cell as it was.", "In our tests the cohesive energies of 22 transition metals missed by 0.4 eV per atom on average, and a compound carries its elements' errors in proportion.", "A label such as Ag1 counts that element's sites, in the structure's order.", "Our list of phases has no other structure of this formula, so none was compared."], "caution": "Some of these results are doubtful; see the notes after them.", "structure": {"cell": {"a": 4.598, "c": 8.387}, "sites": [["Sr", "2g", 0, 0, 0.2377], ["Ag", "1c", "1/3", "2/3", 0], ["Ag", "1f", "2/3", "1/3", 0.5], ["Sb", "1d", "1/3", "2/3", 0.5], ["P", "1e", "2/3", "1/3", 0]], "relaxed_in": "r²SCAN+rVV10", "before_relaxation": {"source": "a calculated one from the Open Quantum Materials Database", "space_group": "P3m1", "cell": {"a": 4.648, "c": 8.521}, "sites": [["Sr", "1a", 0, 0, 0], ["Sr", "1a", 0, 0, 0.475], ["Ag", "1b", "1/3", "2/3", 0.2353], ["Ag", "1c", "2/3", "1/3", 0.7295], ["Sb", "1b", "1/3", "2/3", 0.7442], ["P", "1c", "2/3", "1/3", 0.2426]]}}, "values": {"formation_energy_eV_per_atom": -0.84, "energy_above_hull_meV_per_atom": 41, "cohesive_energy_eV_per_atom": 3.6, "band_gap_eV": 0.0, "states_at_fermi_level_per_eV_per_atom": 0.004, "unenhanced_sommerfeld_coefficient_mJ_per_K2_per_mol_of_atoms": 0.009, "density_g_per_cm3": 5.88, "volume_Å3_per_atom": 25.59, "magnetic_order": "none", "formation_energy_with_spin_orbit_eV_per_atom": -0.84, "band_gap_with_spin_orbit_eV": 0.0, "states_at_fermi_level_with_spin_orbit_per_eV_per_atom": 0.004, "dimensions_of_bonding": 3, "is_polar": false, "nearest_neighbours_Å": {"Ag–P": 2.65, "Ag–Sb": 2.65, "Sr–Ag": 3.32}, "neighbours": {"Sr": "6 Ag (3 at 3.32 and 3 at 3.45 Å), 3 P at 3.32 Å and 3 Sb at 3.45 Å", "Ag1": "3 P at 2.65 Å and 6 Sr at 3.32 Å [AgP₃ trigonal plane]", "Ag2": "3 Sb at 2.65 Å and 6 Sr at 3.45 Å", "Sb": "3 Ag at 2.65 Å and 6 Sr at 3.45 Å", "P": "3 Ag at 2.65 Å and 6 Sr at 3.32 Å"}, "shortest_distances_of_other_pairs_Å": {"Sr–Sr": 3.99}, "lowest_mixture_of_other_formulas": [{"formula": "SrAgP", "space_group": "P6_3/mmc", "share_of_atoms": 0.5, "formation_energy_eV_per_atom": -0.892, "structure_is_from": "the Materials Project"}, {"formula": "SrAgSb", "space_group": "P6_3/mmc", "share_of_atoms": 0.5, "formation_energy_eV_per_atom": -0.87, "structure_is_by_analogy": true}], "energy_above_that_mixture_meV_per_atom": 41}, "notes_on_the_results": {"notes": ["The states at the Fermi level are averaged over about 0.1 eV. The mesh of k-points doesn't resolve so few, so they and the Sommerfeld coefficient are only rough.", "The crystal's relaxation began in space group P3m1 with 6 atoms in the primitive cell, and ended within 0.03 Å of the higher symmetry of space group P-6m2.", "Through its 3 P, Sr shares a face with 1 Sr, edges with 3 Ag, and corners with 12 Sr (Sr–P–Sr 88 to 133°) and 3 Ag. Through its 3 P, Ag1 shares edges with 6 Sr, and corners with 6 Sr and 6 Ag (Ag–P–Ag 120°). That count leaves out Sb.", "The formation energy is relative to fcc Sr (ferromagnetic in r²SCAN+rVV10, unlike the real metal; the moments lower that metal by about 8 meV per Sr atom), fcc Ag, rhombohedral Sb and black P (measured enthalpies usually start from red P or else from white P, which lies higher).", "No lower state came from starting with parallel spins.", "Any gap is under 0.05 eV, as the valence and conduction bands touch or nearly do. They are at most 0.01 eV apart.", "With spin–orbit coupling it has no gap, as the valence and conduction bands touch. Without it there is none, as they touch.", "Its bands, in r²SCAN+rVV10, touch or overlap only slightly, and that functional can close a real gap."]}, "run_times": {"relaxation_and_ground_state": ["The learned potential PET-MAD, first guess at the structure, which DFT may not use (6 atoms): 11 s on 4 vCPUs (AMD EPYC).", "r²SCAN+rVV10 single point, 4 runs (6 atoms): from 10 s (243 k-points, light settings) to 14 s (243 k-points, spin-polarised, light settings) on 4 vCPUs (AMD EPYC), summing to 51 s.", "r²SCAN+rVV10 relaxation, 2 runs (6 atoms): 12 s (288 k-points, 6 steps) and 15 s (726 k-points, 4 steps) on 16 vCPUs (AMD EPYC).", "r²SCAN+rVV10 single point with band energies, 2 runs (6 atoms, 375 k-points): 11 s (bands at 178 k-points) and 19 s (bands at 574 k-points) on 16 vCPUs (AMD EPYC).", "r²SCAN+rVV10 single point with band energies (6 atoms, 375 k-points, bands at 4 k-points): 14 s on 4 vCPUs (AMD EPYC).", "r²SCAN+rVV10 single point with density of states (6 atoms, 196 k-points, 1,568-point k-mesh for the density of states): 11 s on 16 vCPUs (AMD EPYC).", "r²SCAN+rVV10+SOC single point with density of states (6 atoms, 196 k-points, 1,568-point k-mesh for the density of states): 43 s on 16 vCPUs (AMD EPYC).", "r²SCAN+rVV10+SOC single point with band energies, 2 runs (6 atoms, 196 k-points): 12 s (bands at 8 k-points) and 14 s (with a search for the band edges over many further k-points) on 16 vCPUs (AMD EPYC).", "Together these used 42 vCPU-minutes."]}}